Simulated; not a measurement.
{"formula": "HfTiNi2", "space_group": "P2_1/m", "property": "electric field gradients and quadrupole couplings", "method": {"name": "r²SCAN", "program": "our DFT code", "known_error": "In our tests on 74 crystals, 83 quadrupole couplings of various elements lay typically 10% from the measured ones, and within 25% four times in five, though small ones can be far off."}, "notes": ["The gradients are for atoms at rest. Vzz is the tensor's principal value of largest size. A coupling is the size of eQVzz/h, for the isotope's tabulated quadrupole moment Q (Stone, IAEA, INDC(NDS)-0833, 2021). A site's number counts its element's sites in the structure's order.", "Spin–orbit coupling is left out, which can move the gradients at and beside Hf. In our tests it moved some heavy elements' by next to nothing, and Bi's in Bi₂Se₃ by over half."], "caution": "Some of these results are doubtful; see the notes after them.", "structure": {"cell": {"a": 5.142, "b": 4.001, "c": 6.184, "beta": 111.92}, "sites": [["Hf", "2e", 0.2199, 0.25, 0.4179], ["Ti", "2e", 0.2198, 0.25, 0.9202], ["Ni", "2e", 0.6636, 0.25, 0.2756], ["Ni", "2e", 0.6744, 0.25, 0.8239]], "relaxed_in": "r²SCAN", "starting_structure": "a calculated one from the Alexandria database"}, "values": {"sites": {"Hf": {"Vzz_1e21_V_per_m2": -5.82, "asymmetry": 0.29, "isotope": "177Hf", "quadrupole_coupling_size_MHz": 474, "highest_NQR_line_MHz": 101}, "Ti": {"Vzz_1e21_V_per_m2": 1.46, "asymmetry": 0.56, "Vzz_axis": "at 54° to its shortest bond (to Ni)", "isotope": "49Ti", "quadrupole_coupling_size_MHz": 8.7, "highest_NQR_line_MHz": 1.8}, "Ni1": {"Vzz_1e21_V_per_m2": 3.48, "asymmetry": 0.41, "isotope": "61Ni", "quadrupole_coupling_size_MHz": 13.6, "highest_NQR_line_MHz": 7.01}, "Ni2": {"Vzz_1e21_V_per_m2": 3.35, "asymmetry": 0.7, "isotope": "61Ni", "quadrupole_coupling_size_MHz": 13.1, "highest_NQR_line_MHz": 7.07}}}, "ground_state": {"method": "r²SCAN", "program": "our DFT code", "energy_above_hull_meV_per_atom": 1, "magnetic_order": "none"}, "notes_on_the_results": {"notes": ["The gradient at Ni1 and Ni2 is less sure than the known error says. In our repeats of gradients over 0.3 × 10²¹ V/m² that passed our other checks, our DFT code's and VASP's sizes differed by over a quarter at 17 of 48 sites of Ni and 12 of 44 of Ir, against 4% of all others.", "At Hf, Ni1 and Ni2, a coarser mesh of k-points may change the gradient by up to a quarter, or by 0.04 × 10²¹ V/m² where it is small."]}, "run_times": {"this_property": ["Our DFT code, r²SCAN single point with electric field gradients, 2 runs (8 atoms): 33 s (1,584 k-points) and 63 s (3,276 k-points) on 16 vCPUs (AMD EPYC)."]}}